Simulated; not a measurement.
{"material": "amorphous Al₆₄Si₂₆Sr₁₀ oxide", "family": "amorphous high-κ oxides", "design": {"base": "Al", "second": "Si", "second_percent": 26, "third": "Sr", "third_percent": 10, "fourth": null, "fourth_percent": 0, "nitrogen": 0}, "nominal_atomic_percent": {"Al": 24.81, "O": 61.24, "Si": 10.08, "Sr": 3.88}, "method": "One cell of this glass, which learned potentials quenched from the melt and DFT then relaxed. One cell's values scatter about the glass's. Springs kept the hot anions from pairing. So fast a quench leaves more disorder than a real glass has, and the composition may really crystallise or unmix. VASP then calculated the cells in r²SCAN+rVV10 at one k-point, without spin. A cell counts as relaxed if no force is over 0.15 eV/Å. A learned potential proposes how the ions follow a strain or a field, and directions in which it slides are pinned. That can leave one cell's modulus a fifth too high. The moduli are Voigt's averages, an upper bound. Neighbours are counted within 1.32 times the cation's usual distance to its three nearest anions, and their means are over the cations. The mean bond length averages each kind of bond's median. The formation energy is from the elements' crystals and molecules, whose runs had their own cutoff and k-meshes, with no correction. The electrons' responses are plain r²SCAN's. The spectrum is of independent electrons on a finer mesh, with the empty bands raised by HSE06's shift. Tauc's line is fitted where α is 30,000 to 200,000 per cm, and no gap is given where it ends well below the cells' lowest transitions. The index is at 633 nm, from ε∞ in a finite field, with that spectrum's dispersion.", "check_against_measurements": {"summary": "Against measurements on dense films and bulk glasses of oxides and oxynitrides, this method's mean error, and its root-mean-square error in a change, were: density 1% low and 5% (45 cases); Young's modulus 18% low and 21% (29 cases); index 1% high and 3% (34 cases); dielectric constant κ 3% low and 37% (76 cases); Tauc gap 13% low and 23% (31 cases, and 1 with no value). Over amorphous materials of all sorts, they were 1% high and 2% for 50 bond lengths, and 1% high and 13% for 53 coordination numbers. No formation energy or thermal conductivity was compared.", "properties": {"density": {"bar": "met", "least_change_taken_as_resolved": "12%"}, "Young's modulus": {"bar": "missed, with an error in a change of 21% (23% among films), against a bar of 11% and 64% for predicting no change", "least_change_taken_as_resolved": "26%"}, "refractive index": {"bar": "missed, with an error in a change of 4.1% among films, against a bar of 3.5% and 19% for predicting no change", "least_change_taken_as_resolved": "7%"}, "dielectric constant κ": {"bar": "missed, with an error in a change of 37% (45% among films), against a bar of 15% and 90% for predicting no change", "least_change_taken_as_resolved": "57%"}, "Tauc gap": {"bar": "missed, with an error in a change of 23%, against a bar of 9% and 39% for predicting no change", "least_change_taken_as_resolved": "26%"}, "mean bond length": {"bar": "missed, with an error in a change of 2.7% among films, against a bar of 2% and 22% for predicting no change", "least_change_taken_as_resolved": "4%"}, "mean coordination number": {"bar": "missed, with an error in a change of 13% (15% among films), against a bar of 10% and 69% for predicting no change", "least_change_taken_as_resolved": "17%"}}}, "atoms_in_the_cell": {"Al": 24, "O": 60, "Si": 10, "Sr": 4}, "density_g_per_cm3": 2.998, "youngs_modulus_gpa": 93.814, "mean_coordination": 4.658, "mean_bond_length_angstrom": 1.883, "formation_energy_ev_per_atom": -3.175, "static_dielectric_constant": 7.768, "refractive_index": 1.605, "tauc_gap_ev": 6.062, "bulk_modulus_gpa": 75.393, "shear_modulus_gpa": 36.289, "electronic_dielectric_constant": 2.54, "hse06_gap_between_levels_at_gamma_ev": 5.714, "failures": [], "structure_from_the_learned_potential": {"cubic_cell_side_angstrom": 10.758, "positions_angstrom": {"Al": [[3.368, 5.647, 0.858], [6.264, 5.495, 5.481], [6.655, 1.16, 10.577], [0.687, 8.123, 6.362], [7.816, 1.329, 7.618], [9.599, 0.026, 2.502], [5.826, 2.309, 5.065], [8.881, 8.942, 7.747], [0.864, 9.341, 9.118], [2.11, 0.292, 6.811], [6.865, 4.037, 3.187], [10.645, 2.137, 7.443], [9.652, 0.253, 10.05], [10.634, 5.627, 1.109], [1.065, 5.149, 7.433], [4.718, 0.162, 8.767], [9.163, 2.847, 1.11], [7.829, 0.082, 5.31], [1.485, 9.889, 3.923], [8.697, 3.926, 6.432], [10.287, 1.508, 4.743], [3.965, 9.916, 4.404], [3.524, 2.72, 0.753], [5.999, 6.576, 2.373]], "O": [[5.168, 2.829, 0.057], [6.543, 4.71, 1.507], [9.882, 9.387, 9.189], [6.857, 7.128, 5.354], [5.967, 2.489, 3.18], [1.613, 6.69, 6.69], [7.408, 9.382, 4.554], [2.572, 10.719, 5.109], [7.825, 10.543, 10.223], [9.551, 1.08, 1.029], [2.481, 4.138, 7.063], [0.393, 0.366, 3.334], [0.866, 0.062, 10.175], [9.772, 7.881, 6.752], [8.822, 0.727, 3.974], [10.473, 3.961, 7.247], [9.193, 9.159, 2.043], [7.41, 8.402, 8.474], [3.336, 5.927, 9.811], [6.611, 4.798, 9.643], [6.239, 1.109, 8.824], [1.585, 1.514, 8.219], [6.671, 1.179, 6.061], [9.218, 4.923, 5.009], [7.723, 3.106, 7.879], [5.961, 0.471, 1.308], [0.619, 8.623, 4.697], [7.594, 2.664, 0.229], [5.388, 9.464, 9.646], [4.618, 6.708, 1.3], [2.929, 9.399, 3.054], [7.229, 8.225, 0.381], [3.698, 1.552, 2.085], [6.936, 3.735, 5.107], [3.302, 4.157, 1.707], [0.066, 3.033, 3.959], [3.488, 0.585, 9.989], [0.68, 1.227, 6.063], [10.557, 5.501, 2.891], [2.008, 2.521, 10.688], [8.606, 3.563, 2.768], [9.177, 2.16, 6.129], [5.107, 3.685, 7.834], [1.955, 8.142, 9.722], [4.606, 5.554, 6.191], [10.184, 4.06, 0.573], [8.441, 10.464, 6.941], [1.311, 9.481, 7.404], [3.741, 10.608, 7.418], [9.499, 1.402, 8.693], [7.792, 6.903, 2.426], [7.26, 5.273, 7.049], [9.695, 7.012, 0.602], [4.845, 8.841, 5.472], [5.585, 8.182, 3.124], [5.871, 5.409, 3.71], [5.126, 0.388, 3.936], [1.581, 6.192, 0.767], [0.739, 5.779, 9.04], [4.234, 2.967, 5.488]], "Si": [[6.165, 8.369, 4.621], [6.419, 3.868, 0.176], [5.206, 1.183, 2.533], [1.827, 6.523, 9.901], [6.604, 4.249, 8.121], [1.998, 1.223, 9.775], [8.529, 7.834, 1.32], [9.845, 4.291, 3.666], [4.022, 4.111, 6.679], [6.985, 9.12, 9.818]], "Sr": [[3.902, 7.699, 7.458], [9.21, 7.418, 4.394], [4.183, 9.058, 1.075], [2.479, 2.943, 3.76]]}}, "structure_relaxed_by_dft": {"cubic_cell_side_angstrom": 10.743, "positions_angstrom": {"Al": [[3.46, 5.64, 0.708], [6.242, 5.478, 5.463], [6.601, 1.183, 10.59], [0.655, 8.096, 6.365], [7.764, 1.307, 7.629], [9.591, 0.018, 2.499], [5.79, 2.274, 5.041], [8.839, 8.931, 7.741], [0.82, 9.327, 9.132], [2.051, 0.262, 6.846], [6.89, 4.018, 3.196], [10.582, 2.119, 7.421], [9.602, 0.262, 10.051], [10.69, 5.606, 1.101], [1.029, 5.127, 7.43], [4.684, 0.173, 8.801], [9.188, 2.836, 1.105], [7.829, 0.104, 5.301], [1.481, 9.856, 3.94], [8.652, 3.901, 6.394], [10.301, 1.486, 4.723], [3.952, 9.929, 4.449], [3.541, 2.623, 0.65], [6.033, 6.536, 2.338]], "O": [[5.242, 2.745, 0.045], [6.571, 4.693, 1.508], [9.822, 9.374, 9.207], [6.859, 7.101, 5.329], [5.97, 2.495, 3.167], [1.583, 6.662, 6.679], [7.402, 9.382, 4.547], [2.539, 10.621, 5.183], [7.788, 10.551, 10.257], [9.564, 1.074, 1.032], [2.451, 4.127, 7.057], [0.385, 0.336, 3.346], [0.856, 0.07, 10.163], [9.726, 7.853, 6.759], [8.806, 0.743, 3.949], [10.426, 3.946, 7.236], [9.191, 9.141, 2.034], [7.339, 8.452, 8.454], [3.348, 5.986, 9.673], [6.594, 4.784, 9.632], [6.222, 1.088, 8.814], [1.553, 1.532, 8.208], [6.648, 1.174, 6.064], [9.21, 4.908, 4.981], [7.688, 3.086, 7.854], [5.922, 0.46, 1.343], [0.605, 8.58, 4.695], [7.629, 2.651, 0.229], [5.354, 9.494, 9.72], [4.687, 6.692, 1.221], [2.944, 9.401, 3.084], [7.265, 8.182, 0.358], [3.664, 1.603, 2.108], [6.925, 3.713, 5.103], [3.437, 4.143, 1.522], [0.127, 3.014, 3.966], [3.498, 0.759, 10.024], [0.615, 1.141, 6.092], [10.656, 5.447, 2.889], [1.933, 2.563, 10.694], [8.634, 3.554, 2.759], [9.153, 2.157, 6.087], [5.069, 3.684, 7.835], [1.926, 8.157, 9.744], [4.58, 5.541, 6.166], [10.21, 4.048, 0.572], [8.432, 10.452, 6.931], [1.243, 9.442, 7.421], [3.657, 10.523, 7.513], [9.454, 1.396, 8.685], [7.825, 6.857, 2.408], [7.231, 5.261, 7.032], [9.756, 6.998, 0.616], [4.857, 8.831, 5.462], [5.605, 8.137, 3.103], [5.867, 5.386, 3.691], [5.08, 0.456, 3.99], [1.658, 6.15, 0.737], [0.71, 5.777, 9.034], [4.209, 2.974, 5.456]], "Si": [[6.171, 8.352, 4.603], [6.454, 3.845, 0.181], [5.165, 1.205, 2.552], [1.818, 6.536, 9.857], [6.58, 4.236, 8.107], [1.943, 1.27, 9.769], [8.558, 7.806, 1.309], [9.879, 4.264, 3.66], [3.99, 4.099, 6.665], [6.956, 9.135, 9.835]], "Sr": [[3.879, 7.694, 7.452], [9.197, 7.397, 4.392], [4.182, 9.024, 1.131], [2.536, 3.325, 3.624]]}}, "run_times": ["melt and quench on the learned potential PET-MAD-S 1.6 (with VASP's single points, to correct its pressure), 6 runs (96 to 103 atoms): 2,880 to 6,431 s each on 4 vCPUs (AMD EPYC, Intel Xeon).", "r²SCAN+rVV10 relaxation in VASP, 6 runs (96 to 103 atoms): 230 to 527 s each on 16 vCPUs (AMD EPYC).", "r²SCAN response to a field in VASP, 4 runs (98 to 103 atoms): 443 to 1,109 s each on 16 vCPUs (AMD EPYC, Intel Xeon).", "r²SCAN+rVV10 force constants in VASP, 4 runs (98 to 103 atoms): 545 to 684 s each on 16 vCPUs (AMD EPYC).", "r²SCAN+rVV10 elastic constants in VASP, 6 runs (96 to 103 atoms): 619 to 1,090 s each on 16 vCPUs (AMD EPYC, Intel Xeon).", "HSE06 levels in VASP, 4 runs (98 to 103 atoms): 93 to 175 s each on 16 vCPUs (AMD EPYC, Intel Xeon).", "r²SCAN optical spectrum in VASP, 4 runs (98 to 103 atoms): 548 to 758 s each on 16 vCPUs (AMD EPYC)."]}